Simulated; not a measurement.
{"formula": "Nb6WMn", "space_group": "I4/mmm", "property": "relaxed structure and formation energy", "method": {"name": "r²SCAN", "program": "dft", "known_error": "On magnetic metals in our tests, it missed measured formation enthalpies by 0.08 eV per atom and volumes by 2% on average. Its competing phases and elements may have used any of our builds. Put on one zero, their energies agreed within 0.13 meV per atom in nine of ten, but about one magnetic run in fifty ended in another state."}, "notes": ["A learned potential took the relaxation's first steps, and DFT finished it. No distortion of lower symmetry was looked for, except any that an order of spins or orbitals brings, so the crystal may be unstable against one.", "The values with spin–orbit coupling rest on a further run, with no atom moved and the spins started along c. All the others leave it out.", "The hull is built from a list of measured and predicted phases of these elements, in the same method. Most of those were relaxed by a learned potential and then loosely by DFT, which in a few left the potential's cell as it was.", "In our tests the cohesive energies of 22 transition metals missed by 0.4 eV per atom on average, and a compound carries its elements' errors in proportion.", "The states at the Fermi level are averaged over about 0.1 eV.", "A label such as Nb1 counts that element's sites, in the structure's order.", "The formation energy is relative to bcc Nb, bcc W and antiferromagnetic δ-Mn (lower in r²SCAN than its usual form).", "Our list of phases has no other structure of this formula, so none was compared.", "r²SCAN can give a metal moments that are too large, or that the real one lacks, and can choose the wrong order."], "structure": {"cell": {"a": 4.598, "c": 12.939}, "sites": [["Nb", "4e", 0, 0, 0.2513], ["Nb", "8g", 0, 0.5, 0.1221], ["W", "2a", 0, 0, 0], ["Mn", "2b", 0, 0, 0.5]], "relaxed_in": "r²SCAN", "before_relaxation": {"source": "a calculated one from the Alexandria database", "space_group": "I4/mmm", "cell": {"a": 4.561, "c": 13.138}, "sites": [["Nb", "4e", 0, 0, 0.2489], ["Nb", "8g", 0, 0.5, 0.1194], ["W", "2a", 0, 0, 0], ["Mn", "2b", 0, 0, 0.5]]}}, "values": {"formation_energy_eV_per_atom": 0.031, "energy_above_hull_meV_per_atom": 53, "cohesive_energy_eV_per_atom": 6.19, "band_gap_eV": 0.0, "states_at_fermi_level_per_eV_per_atom": 0.99, "unenhanced_sommerfeld_coefficient_mJ_per_K2_per_mol_of_atoms": 2.33, "density_g_per_cm3": 9.67, "volume_Å3_per_atom": 17.1, "magnetic_order": "antiferromagnetic", "kind_of_order_is_decided_in_this_method": true, "net_moment_μB_per_formula_unit": 0.0, "formation_energy_with_spin_orbit_eV_per_atom": 0.035, "band_gap_with_spin_orbit_eV": 0.0, "states_at_fermi_level_with_spin_orbit_per_eV_per_atom": 1.0, "dimensions_of_bonding": 3, "is_polar": false, "nearest_neighbours_Å": {"Nb–Mn": 2.79, "Nb–W": 2.79, "Nb–Nb": 2.82}, "neighbours": {"Nb1": "12 Nb (4 at 2.82, 4 at 2.84 and 4 at 3.25 Å), 1 Mn at 3.22 Å and 1 W at 3.25 Å", "Nb2": "2 W at 2.79 Å, 2 Mn at 2.79 Å and 10 Nb at 2.82 to 3.31 Å", "W": "10 Nb (8 at 2.79 and 2 at 3.25 Å) and 4 Mn at 3.25 Å", "Mn": "10 Nb (8 at 2.79 and 2 at 3.22 Å) and 4 W at 3.25 Å"}, "lowest_mixture_of_other_formulas": [{"formula": "Nb", "share_of_atoms": 0.562}, {"formula": "NbW", "space_group": "Fd-3m", "share_of_atoms": 0.25, "formation_energy_eV_per_atom": -0.058, "structure_is_from": "OQMD"}, {"formula": "NbMn2", "space_group": "Ama2", "share_of_atoms": 0.188, "formation_energy_eV_per_atom": -0.037}], "energy_above_that_mixture_meV_per_atom": 53}, "run_times": {"relaxation_and_ground_state": ["The learned potential PET-OMat, first guess at the structure, which DFT may not use (8 atoms): 8 s on 4 vCPUs (AMD EPYC).", "r²SCAN single point, 6 runs (spin-polarised): from 9 s (8 atoms, 243 k-points, light settings) to 29 s (8 atoms, 800 k-points) on 4 vCPUs (AMD EPYC), summing to 97 s.", "r²SCAN single point, 3 runs (16 atoms, spin-polarised): from 12 s (128 k-points, light settings) to 25 s (320 k-points) on 16 vCPUs (AMD EPYC), summing to 51 s.", "r²SCAN relaxation, 2 runs (spin-polarised): 14 s (8 atoms, 256 k-points, 8 steps) and 25 s (16 atoms, 128 k-points, 5 steps) on 16 vCPUs (AMD EPYC).", "r²SCAN single point with band energies (16 atoms, 320 k-points, bands at 138 k-points, spin-polarised): 45 s on 16 vCPUs (AMD EPYC).", "r²SCAN single point with density of states (16 atoms, 90 k-points, 720-point k-mesh for the density of states, spin-polarised): 22 s on 16 vCPUs (AMD EPYC).", "r²SCAN+SOC single point with density of states (16 atoms, 90 k-points, 720-point k-mesh for the density of states): 79 s on 16 vCPUs (AMD EPYC).", "Together these used 70 vCPU-minutes."]}}